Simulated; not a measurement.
{"material": "amorphous SiO₂/largely crystalline HfO₂ with an oxide layer of 75% Sc and 25% Gd", "family": "dipole layers between amorphous silica and largely crystalline hafnia", "design": {"dopant": "Sc", "codopant": "Gd", "share": 25}, "added_cations_1e14_per_cm2": {"Gd": 1.81, "Sc": 5.44}, "method": "Learned potentials made this structure. NEP89 quenched the two films, and PET-MAD relaxed them, and then, with every mass set to 25 u, melted the middle of the stack at 5000 K, held it at 3200 K for 4.5 ps, cooled it to 1400 K in 9 ps and then to 100 K, and relaxed it. r²SCAN in VASP at 420 eV (PAW, Γ point, dipole correction) then relaxed it for up to 12 steps, towards 0.12 eV/Å. Atoms tagged 0 stayed where the potentials put them, and those tagged 2 moved as one body. A threshold shift is the vacuum step of a blank, which is the same stack with a layer of HfO₂, less this stack's. The learned potential is poor for open 4f shells, so it melted Y in place of Gd, and only the DFT relaxation tells the two apart. There Gd is trivalent, with its 4f electrons held in the core, so their levels are left out of the gap. Our DFT code has no PAW file of Eu, Gd or Yb with 4f in the core, so VASP calculated these cells. The undoped ones are our DFT code's.", "check_against_measurements": "This method missed its check: for six elements, differences between mean shifts were 0.32 V off, where 0.25 was allowed and predicting no change gives 0.44. That supports a large change's direction, and not its size. The other quantities are unchecked. Measured with Gd alone, in other stacks: about −0.35 V from a cap of unknown dose, though +0.11 V without the gate's silicon overlayer (Caraveo-Frescas et al., Applied Physics Letters, 2012). Measured with Sc alone, in other stacks: −0.05 V for a whole film of its oxide, with fixed charge taken out (Adachi et al., ECS Transactions 11(4), 157, 2007).", "limits": "There is no silicon channel, gate metal or fixed charge, and the layer was put at the interface by hand. The potentials have no explicit long-range electrostatics. PET-MAD's energies favour large dipoles more than r²SCAN's do, so it probably exaggerates differences between layers. The slab's free faces can set its gap. The melt's height is fixed by an assumed volume for each oxide, which the added thickness mostly repeats.", "note": "This is one small glass. Its step scatters from glass to glass by 0.6 to 1.2 V, depending on the layer, so only the mean of many is a prediction. A state's shares are of its weight inside VASP's PAW spheres, and another division would give other shares.", "zero_of_the_shifts": "The blank only adds HfO₂ to HfO₂, which should shift nothing, yet its vacuum step lies 0.26 ± 0.05 V from that of the stack with no layer, for an unknown cause. So the zero of these shifts is unsure by about that much, and those from the blank were mostly more negative than the measured ones.", "threshold_shift_of_all_cells_V": {"mean": -0.302, "standard_error": 0.073, "cells": 128, "mean_from_the_stack_with_no_layer": -0.037}, "r2SCAN": {"vacuum_step_hafnia_less_silica_eV": -1.813, "slab_gap_eV": 4.162, "highest_filled_state_shares": {"O": 0.87, "Si": 0.0, "Hf": 0.02, "Sc": 0.1, "Gd": 0.0}, "lowest_empty_state_shares": {"O": 0.13, "Si": 0.0, "Hf": 0.86, "Sc": 0.01, "Gd": 0.0}, "threshold_shift_V": 0.537, "largest_force_left_eV_per_angstrom": 0.158, "dopants": {"Gd": {"effective_coordination_number": 4.98, "oxygen_bond_angstrom": 2.297, "share_of_its_oxygens_on_Si": 0.6, "share_of_its_oxygens_on_Hf": 0.6}, "Sc": {"effective_coordination_number": 4.91, "oxygen_bond_angstrom": 2.099, "share_of_its_oxygens_on_Si": 0.26, "share_of_its_oxygens_on_Hf": 0.65}}, "Si_O_Si_bridges": 42, "oxygens_on_one_Si": 12, "O_O_bonds": 0}, "structure_from_the_learned_potentials": {"cell_angstrom": [10.5, 10.5, 29.0], "elements": "O O O O O O Si O Si Si Si O O O O O Si Si Si O O O O O O Si Si Si O O O Si O O O O Si O O O O Si O O O O Si Si O O Si Si O O Si O O O O O Si Si Si Si O O O Si O O O Si O O Hf O O Hf Hf Hf O O O Hf O O O O Hf O O O Hf O O Hf O O O O Hf O Hf O O Hf O O O O O O Hf Hf Hf O Hf Hf O O O Hf Hf O Hf O O O Hf O Hf O O O O O O O O Hf Hf O O Hf Sc Sc Sc O O O O Sc O Gd Sc O Gd O O O O Sc O O", "tags": "01000110010010111010110110011101111010000110111101110000110000011010101022221112112112212212212122211122122221112211111112221112121121212122221111111111111111111111", "positions_angstrom": [[2.609, 7.785, 8.295], [4.181, 1.7, 15.849], [5.663, 5.964, 8.512], [4.306, 8.141, 6.346], [8.296, 1.01, 6.183], [6.582, 8.027, 11.897], [9.376, 9.714, 12.123], [8.242, 5.737, 7.507], [5.286, 4.387, 8.446], [9.278, 4.623, 11.699], [10.488, 8.053, 6.46], [6.395, 3.799, 7.436], [2.882, 5.794, 11.946], [2.153, 3.563, 5.726], [5.153, 3.858, 9.96], [1.218, 9.709, 9.54], [1.502, 5.704, 11.157], [8.825, 5.439, 6.02], [1.272, 8.117, 9.144], [3.838, 4.085, 7.784], [4.631, 1.322, 10.069], [10.326, 9.701, 13.428], [0.274, 1.742, 6.016], [6.687, 2.463, 14.33], [8.39, 9.58, 17.865], [6.728, 1.001, 6.513], [0.624, 3.317, 6.261], [0.05, 0.511, 14.441], [7.797, 7.172, 9.658], [9.783, 0.219, 10.929], [6.477, 1.127, 8.141], [5.608, 0.331, 9.254], [8.508, 3.674, 12.804], [6.522, 10.136, 10.399], [6.469, 2.542, 11.678], [6.797, 8.0, 7.531], [0.52, 3.504, 9.44], [1.538, 8.068, 5.943], [9.853, 0.628, 8.211], [2.889, 5.972, 6.271], [6.051, 10.086, 6.09], [4.266, 8.317, 15.122], [0.886, 1.945, 9.773], [4.785, 4.361, 5.367], [3.931, 2.721, 12.252], [1.616, 4.526, 10.038], [4.96, 2.625, 11.018], [0.194, 0.484, 9.6], [9.567, 6.902, 5.723], [9.602, 3.884, 10.247], [6.419, 9.663, 11.935], [7.896, 7.299, 11.237], [9.976, 4.324, 5.691], [4.895, 9.647, 8.411], [7.15, 6.618, 8.324], [6.222, 2.207, 5.53], [3.642, 7.734, 16.581], [1.192, 7.143, 10.428], [7.487, 4.775, 5.258], [0.604, 3.731, 7.815], [3.409, 4.463, 6.25], [5.507, 8.925, 7.093], [6.265, 3.812, 5.816], [6.874, 3.41, 12.998], [4.195, 7.038, 14.137], [0.049, 7.833, 8.112], [5.819, 4.61, 13.305], [2.859, 7.511, 6.711], [0.205, 5.301, 12.106], [9.984, 9.557, 6.112], [5.757, 8.995, 15.265], [9.77, 0.587, 6.604], [8.996, 3.603, 21.728], [2.003, 8.854, 21.735], [7.246, 10.267, 22.214], [3.746, 1.208, 23.743], [0.313, 4.854, 20.078], [3.88, 5.187, 13.524], [2.177, 3.583, 19.575], [5.498, 2.354, 23.316], [2.316, 4.153, 14.203], [3.886, 4.823, 16.064], [3.752, 8.899, 23.694], [0.563, 1.456, 17.529], [7.335, 2.181, 19.823], [2.0, 6.132, 21.926], [7.249, 6.458, 23.738], [9.024, 1.846, 17.908], [7.248, 5.017, 22.212], [1.999, 3.604, 21.731], [0.819, 6.098, 16.277], [5.501, 3.601, 21.73], [3.748, 10.266, 22.217], [6.052, 7.411, 18.376], [8.998, 8.852, 21.732], [7.217, 0.795, 18.315], [0.25, 6.458, 23.74], [5.497, 0.88, 21.928], [7.249, 1.209, 23.738], [7.328, 4.086, 16.349], [0.164, 6.008, 18.3], [9.261, 4.564, 18.024], [8.997, 2.355, 23.313], [3.75, 3.649, 23.688], [3.095, 9.426, 14.788], [2.001, 7.603, 23.318], [1.999, 0.881, 21.927], [0.248, 1.209, 23.741], [3.75, 6.456, 23.739], [3.78, 2.284, 19.541], [2.104, 5.11, 18.185], [3.851, 4.788, 20.106], [0.248, 10.268, 22.216], [3.749, 5.017, 22.212], [9.036, 8.84, 19.585], [8.15, 5.795, 11.7], [5.582, 3.521, 19.626], [1.824, 4.297, 16.064], [7.321, 4.712, 20.012], [0.927, 7.958, 18.302], [2.277, 2.614, 17.53], [5.499, 7.604, 23.314], [1.998, 2.354, 23.316], [0.248, 8.9, 23.691], [5.268, 8.786, 19.617], [3.549, 7.669, 19.385], [5.414, 10.139, 18.078], [8.998, 0.878, 21.926], [2.066, 9.095, 19.574], [5.497, 8.852, 21.729], [3.895, 1.156, 17.798], [7.214, 9.824, 20.066], [5.499, 6.129, 21.924], [7.252, 0.889, 16.296], [7.246, 8.9, 23.688], [0.469, 2.332, 19.432], [7.248, 3.651, 23.69], [1.355, 1.259, 13.925], [0.246, 3.651, 23.687], [0.248, 5.019, 22.213], [8.999, 7.604, 23.317], [8.999, 6.131, 21.926], [0.207, 9.893, 20.066], [9.071, 3.327, 19.603], [6.957, 8.468, 16.824], [8.581, 2.638, 15.932], [7.461, 5.648, 17.851], [7.912, 6.927, 16.462], [9.019, 6.979, 19.086], [5.504, 4.799, 18.04], [5.386, 10.405, 12.922], [5.467, 3.492, 16.221], [0.193, 2.904, 16.157], [1.523, 8.454, 16.2], [4.007, 6.15, 17.968], [0.335, 10.426, 15.983], [3.446, 1.107, 13.828], [5.682, 2.256, 17.925], [3.747, 10.127, 20.117], [9.193, 8.214, 11.574], [7.859, 10.142, 12.659], [6.97, 0.474, 14.436], [9.094, 1.231, 14.466], [2.152, 10.432, 17.946]]}, "structure_after_r2SCAN": {"cell_angstrom": [10.5, 10.5, 29.0], "elements": "O O O O O O Si O Si Si Si O O O O O Si Si Si O O O O O O Si Si Si O O O Si O O O O Si O O O O Si O O O O Si Si O O Si Si O O Si O O O O O Si Si Si Si O O O Si O O O Si O O Hf O O Hf Hf Hf O O O Hf O O O O Hf O O O Hf O O Hf O O O O Hf O Hf O O Hf O O O O O O Hf Hf Hf O Hf Hf O O O Hf Hf O Hf O O O Hf O Hf O O O O O O O O Hf Hf O O Hf Sc Sc Sc O O O O Sc O Gd Sc O Gd O O O O Sc O O", "tags": "01000110010010111010110110011101111010000110111101110000110000011010101022221112112112212212212122211122122221112211111112221112121121212122221111111111111111111111", "positions_angstrom": [[2.609, 7.785, 8.295], [4.889, 1.454, 15.635], [5.663, 5.964, 8.512], [4.306, 8.141, 6.346], [8.296, 1.01, 6.183], [6.862, 7.938, 11.914], [9.638, 9.669, 12.019], [8.242, 5.737, 7.507], [5.286, 4.387, 8.446], [9.642, 4.601, 11.717], [10.488, 8.053, 6.46], [6.395, 3.799, 7.436], [3.236, 5.774, 11.813], [2.153, 3.563, 5.726], [5.27, 3.832, 9.943], [1.262, 9.688, 9.502], [1.812, 5.674, 11.102], [8.825, 5.439, 6.02], [1.286, 8.092, 9.147], [3.838, 4.085, 7.784], [4.849, 1.26, 10.222], [10.645, 9.524, 13.279], [0.274, 1.742, 6.016], [7.1, 2.325, 14.188], [9.17, 9.457, 17.601], [6.728, 1.001, 6.513], [0.624, 3.317, 6.261], [0.521, 0.376, 14.192], [7.84, 7.054, 9.665], [9.955, 0.298, 10.919], [6.477, 1.127, 8.141], [5.704, 0.266, 9.268], [8.919, 3.613, 12.803], [6.709, 9.991, 10.289], [6.841, 2.566, 11.548], [6.797, 8.0, 7.531], [0.725, 3.489, 9.415], [1.538, 8.068, 5.943], [9.853, 0.628, 8.211], [2.889, 5.972, 6.271], [6.051, 10.086, 6.09], [4.805, 8.156, 14.897], [1.09, 1.913, 9.661], [4.785, 4.361, 5.367], [4.361, 2.856, 12.323], [1.862, 4.495, 9.967], [5.283, 2.63, 11.019], [0.296, 0.502, 9.54], [9.567, 6.902, 5.723], [9.858, 3.863, 10.264], [6.698, 9.558, 11.838], [8.151, 7.225, 11.204], [9.976, 4.324, 5.691], [4.895, 9.647, 8.411], [7.15, 6.618, 8.324], [6.222, 2.207, 5.53], [4.216, 7.593, 16.372], [1.34, 7.098, 10.418], [7.487, 4.775, 5.258], [0.604, 3.731, 7.815], [3.409, 4.463, 6.25], [5.507, 8.925, 7.093], [6.265, 3.812, 5.816], [7.3, 3.34, 12.917], [4.706, 6.883, 13.926], [0.049, 7.833, 8.112], [6.298, 4.54, 13.316], [2.859, 7.511, 6.711], [0.574, 5.244, 12.113], [9.984, 9.557, 6.112], [6.284, 8.876, 15.044], [9.77, 0.587, 6.604], [9.795, 3.508, 21.401], [2.802, 8.759, 21.408], [8.045, 10.172, 21.887], [4.545, 1.113, 23.416], [1.078, 4.768, 19.799], [4.292, 5.025, 13.333], [2.932, 3.476, 19.274], [6.297, 2.26, 22.989], [2.623, 4.173, 13.979], [4.453, 4.598, 15.673], [4.55, 8.804, 23.367], [1.294, 1.33, 17.295], [8.069, 2.094, 19.557], [2.798, 6.037, 21.599], [8.048, 6.363, 23.411], [9.749, 1.718, 17.677], [8.047, 4.922, 21.885], [2.798, 3.509, 21.404], [1.432, 6.027, 16.099], [6.3, 3.506, 21.402], [4.546, 10.172, 21.89], [6.769, 7.305, 18.063], [9.797, 8.757, 21.405], [7.971, 0.666, 18.092], [1.048, 6.363, 23.413], [6.296, 0.785, 21.601], [8.047, 1.114, 23.411], [8.03, 3.967, 16.064], [0.852, 5.908, 18.089], [10.002, 4.454, 17.739], [9.796, 2.26, 22.986], [4.548, 3.554, 23.361], [3.616, 9.254, 14.572], [2.799, 7.508, 22.991], [2.797, 0.786, 21.6], [1.046, 1.114, 23.414], [4.549, 6.361, 23.412], [4.538, 2.208, 19.28], [2.814, 5.009, 17.917], [4.621, 4.71, 19.787], [1.047, 10.174, 21.889], [4.547, 4.922, 21.885], [9.875, 8.721, 19.262], [8.524, 5.774, 11.731], [6.337, 3.431, 19.299], [2.406, 4.206, 15.854], [8.066, 4.616, 19.686], [1.534, 7.881, 18.161], [3.014, 2.476, 17.282], [6.298, 7.509, 22.987], [2.797, 2.26, 22.989], [1.046, 8.805, 23.364], [6.038, 8.662, 19.321], [4.3, 7.587, 19.136], [6.177, 10.007, 17.819], [9.797, 0.784, 21.599], [2.832, 9.018, 19.281], [6.295, 8.757, 21.402], [4.649, 1.019, 17.594], [8.014, 9.716, 19.767], [6.298, 6.034, 21.596], [7.953, 0.638, 16.092], [8.045, 8.805, 23.361], [1.208, 2.273, 19.149], [8.047, 3.556, 23.363], [1.799, 1.055, 13.545], [1.044, 3.556, 23.36], [1.047, 4.924, 21.886], [9.798, 7.509, 22.99], [9.798, 6.036, 21.599], [1.003, 9.867, 19.776], [9.796, 3.217, 19.301], [7.664, 8.43, 16.523], [9.288, 2.51, 15.686], [8.172, 5.561, 17.503], [8.608, 6.875, 16.131], [9.685, 6.859, 18.809], [6.192, 4.687, 17.689], [5.674, 10.333, 12.791], [6.125, 3.399, 15.886], [0.891, 2.748, 15.934], [2.05, 8.315, 15.928], [4.696, 6.057, 17.75], [0.92, 10.361, 15.739], [3.895, 0.975, 13.67], [6.424, 2.124, 17.653], [4.529, 10.045, 19.788], [9.426, 8.223, 11.348], [8.124, 10.064, 12.572], [7.261, 0.353, 14.333], [9.623, 1.179, 14.2], [2.873, 10.309, 17.654]]}, "run_times": ["melt and quench of 2 cells with the learned potential PET-MAD, 64 runs (164 atoms): 2,049 to 6,253 s each on 4 vCPUs (AMD EPYC, Intel Xeon).", "r²SCAN relaxation in VASP, 128 runs (164 atoms): 1,185 to 4,456 s each on 16 vCPUs (AMD EPYC, Intel Xeon).", "HSE06 single point in VASP, 4 runs (164 atoms): 1,251 to 1,996 s each on 16 vCPUs (AMD EPYC, Intel Xeon)."]}